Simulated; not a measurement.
{"material": "amorphous Mg₀.₈Si₀.₂O₀.₇₃N₀.₃₁ on monolayer MoS₂", "family": "amorphous insulators on monolayer channels", "design": {"channel": "MoS2", "host": "Mg", "guest": "Si", "share": 0.2, "nitrogen": 0.3}, "what": "one cell of amorphous Mg₀.₈Si₀.₂O₀.₇₃N₀.₃₁", "formula": "Mg52N20O48Si13", "method": "Quenched from the melt with the learned potential PET-MAD, which also gave the vibrations, and relaxed with its cell in r²SCAN (our DFT code). The gap with vibrations is from one snapshot, so its difference from the gap at rest is noisy. A gap is at Γ. It passes over one filled level for every 20 anions, and up to as many empty ones that are spread over fewer than ten atoms. The optical permittivity is from r²SCAN in VASP.", "check_against_measurements": {"summary": "This method failed its check, against 20 barriers for holes by photoemission on MoS₂ and WS₂ of one or more layers. A change of insulator was 1.31 eV off (root mean square), where 0.5 was allowed and predicting no change gives 1.28. The values were 1.0 eV off, and the worst, one each of TiO₂ and ZnO, 2.5 eV. Three changes of channel on silica were 0.95 eV off, against 0.57. Six conduction edges by internal photoemission were from 0.4 eV too low to 1.4 eV too high. These figures are from before hydrogen was tethered to the anions in the melt. The channel's gap, which the barrier for electrons subtracts, is unchecked, as are the density, the permittivity and the bonds.", "properties": {}}, "caveats": ["By our own rule, a cell is partly crystallised if its cations' strongest Bragg peak is over half a perfect crystal's. Glassy ones have 0.15 to 0.4 of it, and some lie between.", "The hybrid's gaps of these glasses can miss those of real films by about 2 eV either way. Silica's is 9.9 eV against a measured 8.9 (Afanas'ev and Stesmans, 2000)."], "quench_ps": 13.8, "partly_crystallised": false, "density_g_cm3": 2.827, "optical_permittivity_zz": 3.182, "gap_ev": {"r2scan": 2.676, "hse06": 3.508, "dielectric_dependent_pbe0": 4.768, "dielectric_dependent_pbe0_with_vibrations": 4.584}, "cations": {"Mg": {"anions_around": 4.481, "median_bond_angstrom": 2.06}, "Si": {"anions_around": 4.0, "median_bond_angstrom": 1.687}}, "largest_force_left_ev_angstrom": 0.036, "structure_from_learned_potential": {"lattice_angstrom": [[11.716, 0.0, 0.0], [0.0, 11.716, 0.0], [0.0, 0.0, 11.716]], "sites_fractional": [["Mg", 0.1684, 0.8831, 0.2508], ["Mg", 0.3952, 0.0353, 0.7671], ["N", 0.5592, 0.5472, 0.0443], ["O", 0.6822, 0.8109, 0.701], ["O", 0.4833, 0.2104, 0.1268], ["O", 0.3613, 0.1317, 0.3341], ["Mg", 0.8814, 0.6667, 0.8235], ["Mg", 0.5195, 0.6728, 0.4463], ["Mg", 0.8716, 0.512, 0.2809], ["O", 0.2005, 0.0262, 0.1614], ["O", 0.0931, 0.9464, 0.7906], ["Mg", 0.6825, 0.5461, 0.1531], ["O", 0.8499, 0.7299, 0.5358], ["Mg", 0.5338, 0.856, 0.6055], ["Si", 0.7313, 0.8517, 0.8293], ["O", 0.1178, 0.5613, 0.5566], ["Mg", 0.9513, 0.5953, 0.5209], ["N", 0.8434, 0.5757, 0.1195], ["Mg", 0.0076, 0.3673, 0.1017], ["N", 0.3463, 0.3563, 0.9557], ["O", 0.018, 0.651, 0.7276], ["O", 0.4612, 0.4034, 0.7172], ["O", 0.4351, 0.0029, 0.0171], ["Mg", 0.4553, 0.9225, 0.1684], ["O", 0.4733, 0.7726, 0.0932], ["O", 0.7394, 0.7423, 0.9189], ["N", 0.3411, 0.8814, 0.2914], ["Mg", 0.7145, 0.6601, 0.61], ["Mg", 0.2627, 0.4635, 0.0788], ["O", 0.586, 0.0064, 0.2281], ["O", 0.3295, 0.6161, 0.0553], ["Mg", 0.6771, 0.8995, 0.3256], ["Mg", 0.9197, 0.1369, 0.9331], ["O", 0.3633, 0.4155, 0.4548], ["O", 0.3705, 0.4015, 0.216], ["Mg", 0.9483, 0.9961, 0.706], ["Mg", 0.8247, 0.7499, 0.0783], ["Mg", 0.6953, 0.222, 0.5239], ["Mg", 0.0961, 0.5556, 0.8489], ["N", 0.2533, 0.115, 0.867], ["Si", 0.6983, 0.4675, 0.4407], ["O", 0.4948, 0.1703, 0.8202], ["Mg", 0.9071, 0.9555, 0.2666], ["Mg", 0.049, 0.1235, 0.4125], ["O", 0.9483, 0.3597, 0.2634], ["Mg", 0.8559, 0.2149, 0.2555], ["Mg", 0.3201, 0.4606, 0.7979], ["Mg", 0.3258, 0.2323, 0.1928], ["O", 0.6201, 0.3519, 0.4482], ["Mg", 0.5784, 0.3176, 0.801], ["N", 0.0885, 0.5266, 0.0859], ["Mg", 0.5289, 0.1465, 0.3042], ["Si", 0.3293, 0.9943, 0.3771], ["Mg", 0.3484, 0.7198, 0.2202], ["O", 0.6908, 0.2883, 0.6819], ["Mg", 0.2162, 0.834, 0.7848], ["O", 0.3784, 0.163, 0.6003], ["O", 0.8023, 0.832, 0.2191], ["O", 0.2036, 0.4894, 0.3218], ["Si", 0.1422, 0.6578, 0.656], ["O", 0.7029, 0.5117, 0.3092], ["O", 0.5662, 0.1309, 0.4656], ["N", 0.8289, 0.4638, 0.5017], ["Mg", 0.2642, 0.1918, 0.4786], ["N", 0.855, 0.1893, 0.4324], ["Mg", 0.2623, 0.9818, 0.0066], ["Mg", 0.9396, 0.3349, 0.4629], ["Mg", 0.088, 0.897, 0.4959], ["Mg", 0.1014, 0.6087, 0.262], ["O", 0.4879, 0.6889, 0.8877], ["O", 0.6375, 0.942, 0.8785], ["Si", 0.3435, 0.4789, 0.3312], ["Mg", 0.8914, 0.7696, 0.3708], ["N", 0.0093, 0.1488, 0.7834], ["Si", 0.9622, 0.5879, 0.0412], ["N", 0.0547, 0.0555, 0.9948], ["Si", 0.7525, 0.2611, 0.9894], ["N", 0.1495, 0.2522, 0.132], ["Si", 0.4751, 0.0727, 0.5505], ["Mg", 0.1688, 0.7017, 0.0414], ["N", 0.7889, 0.0605, 0.6351], ["O", 0.7387, 0.5743, 0.7531], ["O", 0.2313, 0.3528, 0.6862], ["Si", 0.4619, 0.6487, 0.0233], ["Mg", 0.4866, 0.8649, 0.9227], ["Mg", 0.1158, 0.3449, 0.298], ["Mg", 0.395, 0.699, 0.747], ["O", 0.7418, 0.1931, 0.1134], ["O", 0.8648, 0.8925, 0.8214], ["O", 0.9887, 0.1008, 0.2233], ["Si", 0.113, 0.0737, 0.8503], ["Mg", 0.7602, 0.8717, 0.5535], ["O", 0.5371, 0.0161, 0.6615], ["O", 0.6418, 0.3379, 0.9602], ["Mg", 0.3614, 0.26, 0.7343], ["O", 0.0886, 0.3792, 0.8822], ["Mg", 0.6494, 0.0809, 0.7679], ["N", 0.4038, 0.9608, 0.4975], ["O", 0.2015, 0.8388, 0.9558], ["Mg", 0.3197, 0.8111, 0.5285], ["Si", 0.853, 0.0605, 0.5019], ["O", 0.4407, 0.7167, 0.5885], ["O", 0.9682, 0.621, 0.3536], ["N", 0.9205, 0.3647, 0.7326], ["O", 0.1964, 0.026, 0.4228], ["Mg", 0.6018, 0.0907, 0.086], ["N", 0.1159, 0.2808, 0.4586], ["Mg", 0.079, 0.293, 0.7123], ["O", 0.6124, 0.5536, 0.5186], ["Mg", 0.0287, 0.8738, 0.9339], ["Mg", 0.6438, 0.6018, 0.8908], ["N", 0.9833, 0.7223, 0.9915], ["N", 0.1724, 0.791, 0.6059], ["Mg", 0.4954, 0.3814, 0.0556], ["Si", 0.096, 0.1128, 0.1271], ["Si", 0.9458, 0.3852, 0.8697], ["N", 0.8122, 0.956, 0.4123], ["O", 0.3839, 0.8702, 0.781], ["O", 0.9321, 0.5231, 0.9077], ["O", 0.9915, 0.0259, 0.5404], ["O", 0.1862, 0.73, 0.2009], ["O", 0.7574, 0.159, 0.8879], ["O", 0.0301, 0.8701, 0.3405], ["N", 0.2394, 0.6192, 0.7667], ["Mg", 0.8418, 0.2098, 0.7231], ["Mg", 0.4102, 0.1766, 0.9634], ["O", 0.6223, 0.8062, 0.4642], ["Mg", 0.2039, 0.423, 0.5316], ["Mg", 0.1973, 0.272, 0.9507], ["Mg", 0.501, 0.4183, 0.5556], ["N", 0.8905, 0.3094, 0.9834], ["Mg", 0.7829, 0.4344, 0.6707], ["O", 0.4087, 0.6036, 0.33]]}, "structure_after_r2scan": {"lattice_angstrom": [[11.875, -0.11, 0.138], [-0.11, 12.072, 0.023], [0.138, 0.023, 10.971]], "sites_fractional": [["Mg", 0.1605, 0.8732, 0.2389], ["Mg", 0.3952, 0.0416, 0.7614], ["N", 0.557, 0.5514, 0.0348], ["O", 0.6857, 0.8153, 0.7], ["O", 0.488, 0.2018, 0.1223], ["O", 0.3496, 0.1311, 0.3365], ["Mg", 0.8849, 0.6534, 0.8176], ["Mg", 0.5239, 0.6809, 0.4304], ["Mg", 0.8721, 0.5042, 0.2874], ["O", 0.1927, 0.0227, 0.1655], ["O", 0.0825, 0.9517, 0.7874], ["Mg", 0.6926, 0.5031, 0.1202], ["O", 0.853, 0.7428, 0.5233], ["Mg", 0.525, 0.867, 0.5957], ["Si", 0.7279, 0.8568, 0.8367], ["O", 0.134, 0.5627, 0.5347], ["Mg", 0.9552, 0.6062, 0.5255], ["N", 0.8453, 0.5694, 0.1171], ["Mg", 0.0144, 0.3602, 0.0954], ["N", 0.3473, 0.3511, 0.9629], ["O", 0.0158, 0.636, 0.7042], ["O", 0.4764, 0.4091, 0.7331], ["O", 0.424, 0.9959, 0.0084], ["Mg", 0.4478, 0.9218, 0.1723], ["O", 0.4624, 0.7713, 0.0902], ["O", 0.7327, 0.7445, 0.9215], ["N", 0.3242, 0.8798, 0.2999], ["Mg", 0.7198, 0.6668, 0.5993], ["Mg", 0.2586, 0.4618, 0.0879], ["O", 0.5915, 0.9939, 0.1971], ["O", 0.3287, 0.6092, 0.0479], ["Mg", 0.6829, 0.9021, 0.3032], ["Mg", 0.8975, 0.1251, 0.9383], ["O", 0.3651, 0.4353, 0.4651], ["O", 0.4, 0.3976, 0.2237], ["Mg", 0.9357, 0.9956, 0.7143], ["Mg", 0.8228, 0.7355, 0.0752], ["Mg", 0.6861, 0.2281, 0.5317], ["Mg", 0.0943, 0.5256, 0.8322], ["N", 0.2434, 0.1125, 0.8677], ["Si", 0.6972, 0.4712, 0.4401], ["O", 0.5002, 0.1734, 0.8302], ["Mg", 0.9102, 0.9627, 0.2712], ["Mg", 0.0519, 0.1289, 0.4341], ["O", 0.9606, 0.3623, 0.2737], ["Mg", 0.8657, 0.2234, 0.2893], ["Mg", 0.3323, 0.4648, 0.813], ["Mg", 0.3407, 0.2375, 0.2034], ["O", 0.6214, 0.3631, 0.4805], ["Mg", 0.5867, 0.32, 0.8237], ["N", 0.0891, 0.523, 0.0723], ["Mg", 0.5828, 0.1489, 0.2617], ["Si", 0.3176, 0.0012, 0.3804], ["Mg", 0.337, 0.721, 0.2138], ["O", 0.7052, 0.278, 0.7084], ["Mg", 0.21, 0.8539, 0.7717], ["O", 0.3894, 0.1688, 0.6039], ["O", 0.8162, 0.8325, 0.2138], ["O", 0.219, 0.478, 0.2895], ["Si", 0.1489, 0.6541, 0.6459], ["O", 0.7005, 0.4836, 0.2942], ["O", 0.5694, 0.1416, 0.4452], ["N", 0.8278, 0.4788, 0.4983], ["Mg", 0.2671, 0.1897, 0.4898], ["N", 0.8622, 0.2074, 0.4777], ["Mg", 0.2568, 0.981, 0.0034], ["Mg", 0.9476, 0.3531, 0.4993], ["Mg", 0.0831, 0.8977, 0.5011], ["Mg", 0.1069, 0.5946, 0.2549], ["O", 0.4812, 0.6919, 0.8733], ["O", 0.6281, 0.9393, 0.8881], ["Si", 0.354, 0.4834, 0.3272], ["Mg", 0.9046, 0.757, 0.347], ["N", 0.0014, 0.1482, 0.7811], ["Si", 0.9633, 0.5796, 0.0325], ["N", 0.0393, 0.0575, 0.0055], ["Si", 0.7447, 0.2583, 0.0335], ["N", 0.1552, 0.2477, 0.1405], ["Si", 0.4804, 0.0806, 0.5383], ["Mg", 0.1678, 0.6923, 0.0186], ["N", 0.7837, 0.0542, 0.6516], ["O", 0.7441, 0.5766, 0.7475], ["O", 0.2416, 0.3547, 0.7057], ["Si", 0.46, 0.6472, 0.0189], ["Mg", 0.4735, 0.8584, 0.9161], ["Mg", 0.1208, 0.3374, 0.3069], ["Mg", 0.3777, 0.7072, 0.7355], ["O", 0.7359, 0.2246, 0.1791], ["O", 0.8556, 0.9103, 0.8487], ["O", 0.9944, 0.11, 0.2498], ["Si", 0.1011, 0.0758, 0.8546], ["Mg", 0.7573, 0.8773, 0.5393], ["O", 0.5428, 0.0259, 0.6556], ["O", 0.6513, 0.3494, 0.9958], ["Mg", 0.3756, 0.2692, 0.7444], ["O", 0.079, 0.3584, 0.8921], ["Mg", 0.6515, 0.0919, 0.7685], ["N", 0.4045, 0.9697, 0.4968], ["O", 0.1917, 0.8419, 0.9541], ["Mg", 0.3202, 0.8126, 0.4966], ["Si", 0.8435, 0.0685, 0.5093], ["O", 0.4367, 0.7265, 0.5726], ["O", 0.9745, 0.6159, 0.3475], ["N", 0.9352, 0.3634, 0.7108], ["O", 0.1913, 0.0297, 0.4461], ["Mg", 0.5937, 0.0486, 0.0277], ["N", 0.1229, 0.2827, 0.4848], ["Mg", 0.0918, 0.2799, 0.7002], ["O", 0.6137, 0.5675, 0.5059], ["Mg", 0.0191, 0.8701, 0.9381], ["Mg", 0.6355, 0.6156, 0.8759], ["N", 0.9793, 0.7098, 0.9718], ["N", 0.1775, 0.7869, 0.5995], ["Mg", 0.4903, 0.3856, 0.0659], ["Si", 0.096, 0.1142, 0.1386], ["Si", 0.9425, 0.3679, 0.8643], ["N", 0.7913, 0.9928, 0.398], ["O", 0.3778, 0.8769, 0.7711], ["O", 0.9315, 0.5051, 0.8971], ["O", 0.9762, 0.0169, 0.5385], ["O", 0.1792, 0.7232, 0.1919], ["O", 0.7242, 0.1399, 0.9565], ["O", 0.0261, 0.8706, 0.338], ["N", 0.236, 0.6079, 0.7638], ["Mg", 0.8605, 0.2102, 0.6893], ["Mg", 0.405, 0.174, 0.9739], ["O", 0.6235, 0.8127, 0.4483], ["Mg", 0.215, 0.4264, 0.5476], ["Mg", 0.2008, 0.2687, 0.9509], ["Mg", 0.5007, 0.4417, 0.5631], ["N", 0.8796, 0.2957, 0.9859], ["Mg", 0.7855, 0.4336, 0.6762], ["O", 0.4065, 0.6097, 0.3209]]}, "run_times": ["r²SCAN and HSE06 on the channel in our DFT code, 2 runs (3 to 12 atoms): 8 to 30 s each on 16 vCPUs (AMD EPYC, Intel Xeon).", "melt, quench and vibrations of the glass with PET-MAD, 6 runs (133 atoms): 2,337 to 3,149 s each on 4 vCPUs (AMD EPYC).", "r²SCAN relaxation of the glass in our DFT code, 6 runs (133 atoms): 149 to 361 s each on 16 vCPUs (AMD EPYC, Intel Xeon).", "levels of the glass in our DFT code, once with HSE06 and twice with dielectric-dependent PBE0, 6 runs (133 atoms): 225 to 472 s each on 16 vCPUs (AMD EPYC, Intel Xeon).", "melt and quench of the film with PET-MAD, 16 runs (161 atoms): 2,232 to 3,647 s each on 4 vCPUs (AMD EPYC).", "relaxation of the sheet on the film with PET-MAD and D3, 16 runs (197 atoms): 511 to 706 s each on 4 vCPUs (AMD EPYC).", "r²SCAN+rVV10 relaxation of the stack in our DFT code, 16 runs (197 atoms): 86 to 236 s each on 16 vCPUs (AMD EPYC, Intel Xeon)."]}